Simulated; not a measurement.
{"material": "amorphous Ga₀.₇Ti₀.₃O₁.₆₅ on Ge", "family": "amorphous insulators on silicon, germanium and other cubic channels", "design": {"channel": "Ge", "host": "Ga", "guest": "Ti", "share": 0.3, "nitrogen": 0}, "what": "one periodic stack of amorphous Ga₀.₇Ti₀.₃O₁.₆₅ and Ge(001), with two interfaces", "formula": "Ga38Ti16Ge88O105", "method": "A stack is periodic, with two abrupt interfaces on Ge(001), and has no native oxide, interlayer, hydrogen or fixed charge. The insulator has just enough extra anions to take the electrons of the faces' cut bonds. The insulator was melted and quenched between the faces by the learned potential PET-MAD, with every mass set to 25 u, under restraints that keep the channel whole, its back bonds free of anions, the anions apart and the film unpolarised. Then r²SCAN relaxed it for up to about eight steps at one k-point, with the channel's inner planes held, and lined up the two sides by the potentials at their atoms. The insulator's edges are medians over 6 cells of the glass alone, which PET-MAD quenched and r²SCAN relaxed. They are from PBE0 with 1/ε∞ of exact exchange, in one snapshot of PET-MAD's zero-point and 300 K vibrations. The channel's edges are HSE06's at r²SCAN's lattice, with the valence edge raised as spin–orbit coupling raises r²SCAN's. The code is our DFT code, but for the channel's lattice and spin–orbit shift and the glass's ε∞, which are VASP's.", "check_against_measurements": {"summary": "This method failed its check, against internal photoemission from one group on 12 channels and photoemission from seven groups on silicon. Between channels, a change in the insulator's conduction edge over the channel's valence edge was 0.68 eV off (root mean square), where 0.5 was allowed and predicting no change gives 0.70. A change of insulator was 0.69 eV off for electrons, against 0.64, and 0.87 for holes, against 0.92. Without silica, both were about twice as far off as predicting no change. Against internal photoemission, the conduction edges of insulators other than silica lay 0.5 eV too low on silicon, on average, and 0.5 eV too high on germanium. Barriers for holes were 0.7 eV too high on average, and Al₂O₃'s and HfO₂'s on silicon 0.9 to 2.3 eV too high. Nine of the alloy channels weren't compared, SiGe among them. The channel's gap, which the barrier for electrons subtracts, is unchecked, as are the density, the permittivity and the bonds.", "properties": {}}, "caveats": ["The potential feels no long-range field, and it sets where the ions near the interface end up, and so the interface's dipole. Melting eight pairs again in r²SCAN moved their mean barriers by up to 0.7 eV, and the standard errors leave that out.", "A stack has a gap if r²SCAN gives it over 0.3 eV at its one k-point. The others are averaged in, and the mean is unsound if they are the majority.", "By our own rule, a cell is partly crystallised if its cations' strongest Bragg peak is over half a perfect crystal's. Glassy ones have 0.15 to 0.4 of it, and some lie between.", "The hybrid's gaps of these glasses can miss those of real films by about 2 eV either way. Silica's is 9.9 eV against a measured 8.9 (Afanas'ev and Stesmans, 2000)."], "this_stack": {"electron_barrier_ev": 0.608, "hole_barrier_ev": 3.996, "r2scan_gap_at_one_k_point_ev": 0.542}, "mean_of_all_stacks": {"electron_barrier_ev": 1.002, "hole_barrier_ev": 3.605, "percent_with_a_gap": 100.0}, "partly_crystallised": false, "strongest_bragg_peak_of_the_cations": 0.243, "mean_atom_of_the_channel_faces": {"bonds_to_insulator_anions": 2.062, "bonds_to_insulator_cations": 0.0, "bonds_along_the_face": 0.0, "share_with_under_four_bonds": 0.0}, "largest_force_left_ev_angstrom": 0.281, "quench_ps": 14.7, "structure_from_learned_potential": {"lattice_angstrom": [[11.361, 0.0, 0.0], [0.0, 11.361, 0.0], [0.0, 0.0, 32.547]], "sites_fractional": [["Ge", 0.0304, 0.0047, 0.4382], ["Ge", 0.2399, 0.2242, 0.4376], ["Ge", 0.0395, 0.5044, 0.4455], ["Ge", 0.2539, 0.7127, 0.4369], ["Ge", 0.5463, 0.0234, 0.4575], ["Ge", 0.7525, 0.2303, 0.4333], ["Ge", 0.5224, 0.5126, 0.4279], ["Ge", 0.7394, 0.72, 0.4323], ["Ge", 0.1306, 0.3659, 0.3944], ["Ge", 0.3941, 0.1134, 0.3989], ["Ge", 0.1402, 0.8637, 0.3961], ["Ge", 0.3789, 0.6172, 0.3863], ["Ge", 0.6339, 0.3647, 0.3908], ["Ge", 0.8846, 0.1096, 0.3926], ["Ge", 0.6239, 0.8791, 0.398], ["Ge", 0.8902, 0.6094, 0.3962], ["Ge", 0.9987, 0.2486, 0.3503], ["Ge", 0.2571, 0.0005, 0.3522], ["Ge", 0.0035, 0.7485, 0.352], ["Ge", 0.2457, 0.4941, 0.3483], ["Ge", 0.497, 0.2465, 0.3503], ["Ge", 0.748, 0.9964, 0.3505], ["Ge", 0.5018, 0.7569, 0.3498], ["Ge", 0.7557, 0.4982, 0.3499], ["Ge", 0.125, 0.125, 0.3054], ["Ge", 0.375, 0.375, 0.3054], ["Ge", 0.125, 0.625, 0.3054], ["Ge", 0.375, 0.875, 0.3054], ["Ge", 0.625, 0.125, 0.3054], ["Ge", 0.875, 0.375, 0.3054], ["Ge", 0.625, 0.625, 0.3054], ["Ge", 0.875, 0.875, 0.3054], ["Ge", 0.0, 0.0, 0.2618], ["Ge", 0.25, 0.25, 0.2618], ["Ge", 0.0, 0.5, 0.2618], ["Ge", 0.25, 0.75, 0.2618], ["Ge", 0.5, 0.0, 0.2618], ["Ge", 0.75, 0.25, 0.2618], ["Ge", 0.5, 0.5, 0.2618], ["Ge", 0.75, 0.75, 0.2618], ["Ge", 0.125, 0.375, 0.2182], ["Ge", 0.375, 0.125, 0.2182], ["Ge", 0.125, 0.875, 0.2182], ["Ge", 0.375, 0.625, 0.2182], ["Ge", 0.625, 0.375, 0.2182], ["Ge", 0.875, 0.125, 0.2182], ["Ge", 0.625, 0.875, 0.2182], ["Ge", 0.875, 0.625, 0.2182], ["Ge", 0.0, 0.25, 0.1745], ["Ge", 0.25, 0.0, 0.1745], ["Ge", 0.0, 0.75, 0.1745], ["Ge", 0.25, 0.5, 0.1745], ["Ge", 0.5, 0.25, 0.1745], ["Ge", 0.75, 0.0, 0.1745], ["Ge", 0.5, 0.75, 0.1745], ["Ge", 0.75, 0.5, 0.1745], ["Ge", 0.125, 0.125, 0.1309], ["Ge", 0.375, 0.375, 0.1309], ["Ge", 0.125, 0.625, 0.1309], ["Ge", 0.375, 0.875, 0.1309], ["Ge", 0.625, 0.125, 0.1309], ["Ge", 0.875, 0.375, 0.1309], ["Ge", 0.625, 0.625, 0.1309], ["Ge", 0.875, 0.875, 0.1309], ["Ge", 0.0032, 0.003, 0.0854], ["Ge", 0.2481, 0.2504, 0.0854], ["Ge", 0.0039, 0.5004, 0.0857], ["Ge", 0.2509, 0.7453, 0.0872], ["Ge", 0.4992, 0.0025, 0.0872], ["Ge", 0.7468, 0.2566, 0.0858], ["Ge", 0.5018, 0.5024, 0.0867], ["Ge", 0.747, 0.7496, 0.0862], ["Ge", 0.1363, 0.386, 0.0401], ["Ge", 0.3797, 0.1277, 0.043], ["Ge", 0.1367, 0.8748, 0.0437], ["Ge", 0.376, 0.6238, 0.0433], ["Ge", 0.6263, 0.3858, 0.0408], ["Ge", 0.8804, 0.1404, 0.0433], ["Ge", 0.6172, 0.8755, 0.0434], ["Ge", 0.8747, 0.6234, 0.0432], ["Ge", 0.9834, 0.2884, 0.0], ["Ge", 0.2824, 0.9753, 0.001], ["Ge", 0.9783, 0.7773, 0.0046], ["Ge", 0.2898, 0.4817, 0.9938], ["Ge", 0.4903, 0.2679, 0.9999], ["Ge", 0.7703, 0.9871, 0.0067], ["Ge", 0.4802, 0.7632, 0.9995], ["Ge", 0.7677, 0.4961, 0.9945], ["Ti", 0.5564, 0.6248, 0.5823], ["O", 0.2109, 0.2557, 0.8935], ["O", 0.0829, 0.3195, 0.6569], ["Ga", 0.7146, 0.5696, 0.6829], ["Ga", 0.3507, 0.7864, 0.6425], ["Ga", 0.7771, 0.6032, 0.785], ["O", 0.6383, 0.6836, 0.8014], ["Ga", 0.6159, 0.3726, 0.8441], ["O", 0.6828, 0.6937, 0.6054], ["O", 0.8121, 0.2816, 0.6983], ["O", 0.9037, 0.5345, 0.5679], ["Ga", 0.8703, 0.8124, 0.7106], ["O", 0.0482, 0.8053, 0.8314], ["Ga", 0.2618, 0.009, 0.5997], ["O", 0.7492, 0.8737, 0.5642], ["O", 0.9327, 0.1506, 0.6304], ["O", 0.5176, 0.2871, 0.8735], ["O", 0.2541, 0.2963, 0.4845], ["Ga", 0.2559, 0.5518, 0.8069], ["Ti", 0.5975, 0.8997, 0.8723], ["O", 0.634, 0.4873, 0.5747], ["O", 0.0433, 0.9612, 0.5798], ["O", 0.4029, 0.5642, 0.5546], ["Ga", 0.4811, 0.1778, 0.7208], ["Ga", 0.4582, 0.5321, 0.6663], ["O", 0.2921, 0.4649, 0.8557], ["O", 0.7208, 0.3187, 0.8061], ["Ga", 0.3132, 0.8253, 0.7494], ["O", 0.7124, 0.5176, 0.7397], ["O", 0.1457, 0.6135, 0.4569], ["O", 0.2381, 0.8421, 0.6047], ["Ti", 0.7798, 0.4455, 0.5934], ["O", 0.3791, 0.0927, 0.9073], ["Ga", 0.3241, 0.5719, 0.8982], ["O", 0.4506, 0.903, 0.6621], ["O", 0.4782, 0.6041, 0.8827], ["O", 0.0758, 0.3307, 0.8395], ["O", 0.8866, 0.6999, 0.7607], ["Ti", 0.0558, 0.5336, 0.5552], ["O", 0.0453, 0.1375, 0.7131], ["O", 0.3151, 0.2322, 0.7097], ["O", 0.245, 0.4047, 0.781], ["Ga", 0.0021, 0.0522, 0.5328], ["Ga", 0.204, 0.1049, 0.7001], ["O", 0.6537, 0.1393, 0.4613], ["O", 0.6934, 0.7733, 0.9004], ["O", 0.8601, 0.5236, 0.8255], ["O", 0.3794, 0.869, 0.9777], ["Ti", 0.0378, 0.9703, 0.8542], ["Ga", 0.9456, 0.63, 0.6443], ["Ga", 0.2031, 0.2528, 0.5355], ["O", 0.1296, 0.1192, 0.4507], ["O", 0.8458, 0.3223, 0.5609], ["O", 0.3442, 0.7421, 0.4798], ["Ti", 0.8404, 0.502, 0.8874], ["Ga", 0.527, 0.1646, 0.9081], ["O", 0.2971, 0.7401, 0.6933], ["O", 0.045, 0.0393, 0.8065], ["Ti", 0.0357, 0.2641, 0.8963], ["O", 0.8964, 0.3568, 0.8904], ["O", 0.3741, 0.2824, 0.5551], ["O", 0.2534, 0.5492, 0.947], ["O", 0.8434, 0.0979, 0.5431], ["O", 0.6605, 0.8943, 0.6501], ["O", 0.0212, 0.695, 0.6887], ["Ga", 0.1643, 0.6547, 0.706], ["Ti", 0.7807, 0.8217, 0.6195], ["O", 0.9391, 0.3592, 0.7637], ["Ga", 0.5064, 0.6107, 0.8258], ["O", 0.3875, 0.3684, 0.977], ["O", 0.9502, 0.7851, 0.9511], ["O", 0.6152, 0.0361, 0.8953], ["O", 0.2783, 0.1753, 0.815], ["O", 0.5549, 0.1551, 0.6699], ["O", 0.4509, 0.488, 0.4746], ["O", 0.429, 0.0361, 0.5944], ["Ti", 0.2295, 0.087, 0.909], ["O", 0.9402, 0.7525, 0.6056], ["O", 0.1743, 0.7246, 0.7578], ["Ga", 0.9284, 0.3166, 0.5125], ["Ga", 0.302, 0.8369, 0.855], ["Ga", 0.6606, 0.2933, 0.6726], ["O", 0.8961, 0.9205, 0.8767], ["Ga", 0.2876, 0.3882, 0.7279], ["O", 0.6043, 0.4533, 0.6643], ["O", 0.6268, 0.9422, 0.5016], ["O", 0.9784, 0.8979, 0.7421], ["O", 0.1083, 0.678, 0.5465], ["Ga", 0.9723, 0.0543, 0.757], ["O", 0.8017, 0.7095, 0.672], ["O", 0.9626, 0.605, 0.8935], ["O", 0.1997, 0.0417, 0.9614], ["O", 0.4256, 0.4756, 0.7197], ["O", 0.0431, 0.2587, 0.9516], ["O", 0.1954, 0.9484, 0.8766], ["O", 0.6914, 0.0659, 0.6026], ["O", 0.8799, 0.8856, 0.0249], ["Ga", 0.0263, 0.7732, 0.7768], ["Ti", 0.7992, 0.2787, 0.7607], ["O", 0.0197, 0.4553, 0.5004], ["O", 0.1784, 0.403, 0.5702], ["O", 0.4805, 0.8332, 0.7436], ["O", 0.3105, 0.8985, 0.8025], ["Ti", 0.1711, 0.4357, 0.6401], ["O", 0.0847, 0.5561, 0.6197], ["O", 0.6, 0.2946, 0.73], ["O", 0.7056, 0.8489, 0.7301], ["Ga", 0.0729, 0.668, 0.8611], ["O", 0.5596, 0.7051, 0.5318], ["Ga", 0.0065, 0.0067, 0.636], ["O", 0.4769, 0.0873, 0.7644], ["O", 0.7829, 0.9684, 0.9532], ["O", 0.4512, 0.843, 0.873], ["Ga", 0.9926, 0.4391, 0.8078], ["O", 0.5681, 0.1985, 0.9614], ["O", 0.8417, 0.3131, 0.4667], ["O", 0.7507, 0.5497, 0.9426], ["O", 0.8732, 0.3868, 0.9828], ["O", 0.0438, 0.2101, 0.5296], ["O", 0.6409, 0.9281, 0.8203], ["O", 0.5256, 0.4593, 0.8042], ["O", 0.6174, 0.6279, 0.4461], ["O", 0.2591, 0.9923, 0.7351], ["O", 0.678, 0.5089, 0.8723], ["O", 0.7267, 0.3032, 0.621], ["Ga", 0.6144, 0.8363, 0.778], ["Ti", 0.6959, 0.0346, 0.5458], ["Ga", 0.3483, 0.4287, 0.5747], ["Ga", 0.4319, 0.6254, 0.5026], ["O", 0.5701, 0.6618, 0.6904], ["Ga", 0.9562, 0.2402, 0.6786], ["O", 0.3426, 0.4363, 0.6328], ["O", 0.3707, 0.6605, 0.8002], ["O", 0.7961, 0.749, 0.4817], ["Ti", 0.2386, 0.3087, 0.8396], ["Ga", 0.0828, 0.7988, 0.5821], ["O", 0.992, 0.9594, 0.4883], ["Ga", 0.5539, 0.0227, 0.6343], ["Ti", 0.4292, 0.1314, 0.5431], ["O", 0.5391, 0.6673, 0.9633], ["O", 0.427, 0.0643, 0.4916], ["Ti", 0.8336, 0.8523, 0.9204], ["O", 0.8951, 0.9139, 0.6597], ["O", 0.585, 0.1517, 0.5425], ["O", 0.093, 0.571, 0.8137], ["Ti", 0.5747, 0.8188, 0.6946], ["O", 0.4401, 0.6547, 0.6262], ["O", 0.0401, 0.1082, 0.8884], ["O", 0.836, 0.5047, 0.6459], ["O", 0.2311, 0.6956, 0.8742], ["Ga", 0.3334, 0.0523, 0.7847], ["Ga", 0.6171, 0.6264, 0.9157], ["O", 0.1696, 0.0476, 0.6469], ["Ga", 0.5651, 0.4441, 0.7499], ["O", 0.2431, 0.0967, 0.5529], ["Ga", 0.6883, 0.7956, 0.5179], ["Ga", 0.8102, 0.1865, 0.5949], ["O", 0.8337, 0.127, 0.7641], ["O", 0.1963, 0.4946, 0.6955]]}, "structure_after_r2scan": {"lattice_angstrom": [[11.361, 0.0, 0.0], [0.0, 11.361, 0.0], [0.0, 0.0, 32.547]], "sites_fractional": [["Ge", 0.0257, 0.0083, 0.4368], ["Ge", 0.232, 0.2277, 0.4355], ["Ge", 0.0323, 0.5089, 0.4427], ["Ge", 0.2477, 0.7139, 0.4354], ["Ge", 0.5312, 0.0293, 0.4514], ["Ge", 0.7444, 0.2289, 0.4319], ["Ge", 0.5179, 0.5133, 0.4279], ["Ge", 0.734, 0.7209, 0.4318], ["Ge", 0.1252, 0.3679, 0.3936], ["Ge", 0.3883, 0.1208, 0.398], ["Ge", 0.1362, 0.866, 0.3963], ["Ge", 0.3762, 0.6174, 0.3862], ["Ge", 0.6296, 0.3662, 0.3909], ["Ge", 0.8797, 0.1107, 0.3921], ["Ge", 0.622, 0.8784, 0.3979], ["Ge", 0.8847, 0.6133, 0.3958], ["Ge", 0.9964, 0.248, 0.3494], ["Ge", 0.256, 0.0002, 0.3517], ["Ge", 0.0027, 0.749, 0.3512], ["Ge", 0.2443, 0.4941, 0.3475], ["Ge", 0.4965, 0.2476, 0.3491], ["Ge", 0.7458, 0.9949, 0.3496], ["Ge", 0.501, 0.7558, 0.3492], ["Ge", 0.7541, 0.4976, 0.3495], ["Ge", 0.125, 0.125, 0.3054], ["Ge", 0.375, 0.375, 0.3054], ["Ge", 0.125, 0.625, 0.3054], ["Ge", 0.375, 0.875, 0.3054], ["Ge", 0.625, 0.125, 0.3054], ["Ge", 0.875, 0.375, 0.3054], ["Ge", 0.625, 0.625, 0.3054], ["Ge", 0.875, 0.875, 0.3054], ["Ge", 0.0, 0.0, 0.2618], ["Ge", 0.25, 0.25, 0.2618], ["Ge", 0.0, 0.5, 0.2618], ["Ge", 0.25, 0.75, 0.2618], ["Ge", 0.5, 0.0, 0.2618], ["Ge", 0.75, 0.25, 0.2618], ["Ge", 0.5, 0.5, 0.2618], ["Ge", 0.75, 0.75, 0.2618], ["Ge", 0.125, 0.375, 0.2182], ["Ge", 0.375, 0.125, 0.2182], ["Ge", 0.125, 0.875, 0.2182], ["Ge", 0.375, 0.625, 0.2182], ["Ge", 0.625, 0.375, 0.2182], ["Ge", 0.875, 0.125, 0.2182], ["Ge", 0.625, 0.875, 0.2182], ["Ge", 0.875, 0.625, 0.2182], ["Ge", 0.0, 0.25, 0.1745], ["Ge", 0.25, 0.0, 0.1745], ["Ge", 0.0, 0.75, 0.1745], ["Ge", 0.25, 0.5, 0.1745], ["Ge", 0.5, 0.25, 0.1745], ["Ge", 0.75, 0.0, 0.1745], ["Ge", 0.5, 0.75, 0.1745], ["Ge", 0.75, 0.5, 0.1745], ["Ge", 0.125, 0.125, 0.1309], ["Ge", 0.375, 0.375, 0.1309], ["Ge", 0.125, 0.625, 0.1309], ["Ge", 0.375, 0.875, 0.1309], ["Ge", 0.625, 0.125, 0.1309], ["Ge", 0.875, 0.375, 0.1309], ["Ge", 0.625, 0.625, 0.1309], ["Ge", 0.875, 0.875, 0.1309], ["Ge", 0.9991, 0.005, 0.0851], ["Ge", 0.2473, 0.2511, 0.0856], ["Ge", 0.0023, 0.4999, 0.0864], ["Ge", 0.2497, 0.7465, 0.0881], ["Ge", 0.4979, 0.0032, 0.087], ["Ge", 0.7468, 0.2558, 0.085], ["Ge", 0.4999, 0.503, 0.0868], ["Ge", 0.7464, 0.7505, 0.0865], ["Ge", 0.1312, 0.3849, 0.0398], ["Ge", 0.3774, 0.1289, 0.0421], ["Ge", 0.1343, 0.876, 0.045], ["Ge", 0.3711, 0.6238, 0.0436], ["Ge", 0.6231, 0.3859, 0.0403], ["Ge", 0.874, 0.1364, 0.0395], ["Ge", 0.6133, 0.873, 0.0428], ["Ge", 0.8728, 0.6227, 0.0436], ["Ge", 0.976, 0.291, 0.9999], ["Ge", 0.2759, 0.9767, 0.0018], ["Ge", 0.9802, 0.7745, 0.0068], ["Ge", 0.282, 0.4845, 0.9937], ["Ge", 0.4859, 0.2714, 0.9992], ["Ge", 0.7679, 0.9733, 0.0042], ["Ge", 0.4717, 0.7633, 0.9999], ["Ge", 0.7639, 0.4983, 0.9949], ["Ti", 0.5389, 0.6322, 0.5816], ["O", 0.2004, 0.2559, 0.8917], ["O", 0.0502, 0.3371, 0.6519], ["Ga", 0.6964, 0.5802, 0.6804], ["Ga", 0.3322, 0.793, 0.645], ["Ga", 0.7625, 0.6035, 0.7824], ["O", 0.6272, 0.6856, 0.8013], ["Ga", 0.6047, 0.3656, 0.8406], ["O", 0.6634, 0.7045, 0.6052], ["O", 0.7845, 0.2842, 0.6982], ["O", 0.8893, 0.5393, 0.5666], ["Ga", 0.8561, 0.8246, 0.7084], ["O", 0.0407, 0.8112, 0.8288], ["Ga", 0.2452, 0.0116, 0.597], ["O", 0.7323, 0.8797, 0.5622], ["O", 0.9104, 0.1601, 0.6249], ["O", 0.5051, 0.2757, 0.8679], ["O", 0.2462, 0.2996, 0.4831], ["Ga", 0.2291, 0.5544, 0.8059], ["Ti", 0.5906, 0.8955, 0.8712], ["O", 0.6193, 0.4962, 0.5738], ["O", 0.0263, 0.9686, 0.5789], ["O", 0.3898, 0.5663, 0.5534], ["Ga", 0.4505, 0.1834, 0.7144], ["Ga", 0.4368, 0.5371, 0.6637], ["O", 0.2784, 0.4678, 0.8535], ["O", 0.7082, 0.3091, 0.8025], ["Ga", 0.3198, 0.7776, 0.7573], ["O", 0.6921, 0.5257, 0.7368], ["O", 0.1396, 0.6146, 0.4558], ["O", 0.2175, 0.8473, 0.6073], ["Ti", 0.7645, 0.4527, 0.5916], ["O", 0.3676, 0.0937, 0.9081], ["Ga", 0.3096, 0.5732, 0.8966], ["O", 0.4332, 0.9098, 0.6629], ["O", 0.4642, 0.6053, 0.8805], ["O", 0.0644, 0.3226, 0.8368], ["O", 0.8713, 0.7024, 0.7597], ["Ti", 0.0409, 0.5427, 0.552], ["O", 0.0131, 0.1465, 0.7021], ["O", 0.2927, 0.2518, 0.7024], ["O", 0.2276, 0.4101, 0.7785], ["Ga", 0.9879, 0.0584, 0.531], ["Ga", 0.1763, 0.1346, 0.6941], ["O", 0.6454, 0.138, 0.4608], ["O", 0.6811, 0.7626, 0.8965], ["O", 0.8376, 0.5208, 0.824], ["O", 0.372, 0.8707, 0.9784], ["Ti", 0.0237, 0.9737, 0.8546], ["Ga", 0.9276, 0.6395, 0.6429], ["Ga", 0.1899, 0.2507, 0.5322], ["O", 0.1226, 0.1236, 0.4505], ["O", 0.8245, 0.3292, 0.5578], ["O", 0.3339, 0.7453, 0.4795], ["Ti", 0.8218, 0.5142, 0.8859], ["Ga", 0.5161, 0.1627, 0.9066], ["O", 0.2839, 0.7417, 0.6969], ["O", 0.0357, 0.0434, 0.8076], ["Ti", 0.0305, 0.2673, 0.8959], ["O", 0.9052, 0.3842, 0.8894], ["O", 0.3502, 0.281, 0.5557], ["O", 0.2427, 0.5479, 0.9459], ["O", 0.8274, 0.1017, 0.5397], ["O", 0.6436, 0.9047, 0.6493], ["O", 0.0077, 0.7061, 0.6862], ["Ga", 0.146, 0.6567, 0.7047], ["Ti", 0.7624, 0.8334, 0.6172], ["O", 0.9285, 0.3665, 0.7623], ["Ga", 0.4952, 0.6109, 0.8244], ["O", 0.3806, 0.3719, 0.9777], ["O", 0.9617, 0.7769, 0.953], ["O", 0.6009, 0.0289, 0.8968], ["O", 0.2726, 0.1766, 0.8134], ["O", 0.5328, 0.1623, 0.6649], ["O", 0.4458, 0.4893, 0.4749], ["O", 0.4129, 0.0338, 0.591], ["Ti", 0.2179, 0.0875, 0.9098], ["O", 0.9195, 0.7601, 0.6037], ["O", 0.1561, 0.6988, 0.76], ["Ga", 0.915, 0.3246, 0.5108], ["Ga", 0.2863, 0.8429, 0.8524], ["Ga", 0.6358, 0.3007, 0.6704], ["O", 0.8899, 0.9098, 0.8791], ["Ga", 0.2692, 0.4024, 0.7249], ["O", 0.5844, 0.4629, 0.662], ["O", 0.6109, 0.9431, 0.4992], ["O", 0.9691, 0.8976, 0.741], ["O", 0.0916, 0.6884, 0.5454], ["Ga", 0.995, 0.0559, 0.7528], ["O", 0.787, 0.7194, 0.6707], ["O", 0.9154, 0.6517, 0.8889], ["O", 0.1902, 0.0406, 0.9617], ["O", 0.4061, 0.4927, 0.7184], ["O", 0.0365, 0.264, 0.9507], ["O", 0.184, 0.9524, 0.8756], ["O", 0.6742, 0.0696, 0.5985], ["O", 0.8799, 0.8822, 0.0258], ["Ga", 0.0117, 0.7728, 0.7753], ["Ti", 0.7998, 0.2706, 0.7594], ["O", 0.0069, 0.4625, 0.4987], ["O", 0.1609, 0.4161, 0.5694], ["O", 0.4749, 0.8265, 0.7462], ["O", 0.2834, 0.8932, 0.797], ["Ti", 0.1495, 0.4439, 0.6349], ["O", 0.0674, 0.5697, 0.618], ["O", 0.562, 0.3004, 0.7255], ["O", 0.6949, 0.8601, 0.7291], ["Ga", 0.0525, 0.6794, 0.8617], ["O", 0.5451, 0.7108, 0.5314], ["Ga", 0.9899, 0.0215, 0.6348], ["O", 0.4319, 0.0728, 0.7513], ["O", 0.7698, 0.9237, 0.9528], ["O", 0.4412, 0.8436, 0.8644], ["Ga", 0.9728, 0.435, 0.8098], ["O", 0.5605, 0.2095, 0.958], ["O", 0.8299, 0.3162, 0.4653], ["O", 0.7402, 0.5566, 0.9429], ["O", 0.867, 0.3893, 0.9814], ["O", 0.0292, 0.2178, 0.5296], ["O", 0.6427, 0.9318, 0.8205], ["O", 0.5177, 0.4616, 0.8022], ["O", 0.6107, 0.6308, 0.4458], ["O", 0.1759, 0.0401, 0.7389], ["O", 0.6619, 0.4941, 0.8738], ["O", 0.7124, 0.3108, 0.6202], ["Ga", 0.613, 0.8402, 0.7783], ["Ti", 0.6787, 0.0398, 0.5398], ["Ga", 0.3324, 0.4312, 0.5727], ["Ga", 0.4211, 0.6276, 0.5011], ["O", 0.5558, 0.675, 0.6876], ["Ga", 0.9235, 0.2534, 0.6721], ["O", 0.3249, 0.4418, 0.6308], ["O", 0.3564, 0.6545, 0.7966], ["O", 0.7869, 0.7499, 0.482], ["Ti", 0.2283, 0.3084, 0.8371], ["Ga", 0.0634, 0.8064, 0.5817], ["O", 0.9828, 0.9644, 0.4869], ["Ga", 0.5378, 0.0285, 0.6308], ["Ti", 0.413, 0.1308, 0.5395], ["O", 0.5159, 0.6676, 0.9607], ["O", 0.414, 0.0632, 0.4893], ["Ti", 0.8373, 0.8169, 0.9189], ["O", 0.8793, 0.9251, 0.6578], ["O", 0.5671, 0.158, 0.5406], ["O", 0.0701, 0.5658, 0.8202], ["Ti", 0.5599, 0.8295, 0.6945], ["O", 0.418, 0.6624, 0.6255], ["O", 0.0249, 0.1102, 0.8891], ["O", 0.8183, 0.5138, 0.6443], ["O", 0.2162, 0.6989, 0.8722], ["Ga", 0.294, 0.0505, 0.7783], ["Ga", 0.6009, 0.6253, 0.9155], ["O", 0.1554, 0.0634, 0.6426], ["Ga", 0.547, 0.4493, 0.7468], ["O", 0.2263, 0.0926, 0.5489], ["Ga", 0.6745, 0.7983, 0.5159], ["Ga", 0.7861, 0.193, 0.5902], ["O", 0.85, 0.1265, 0.7633], ["O", 0.1765, 0.5002, 0.6917]]}, "definitions": "The barrier for holes is the channel's valence edge less the insulator's, and that for electrons is the insulator's conduction edge less the channel's. By our own rule, the glass's valence edge passes over one filled level for every 20 anions, which in oxides usually puts it 0.2 to 0.7 eV under the highest, and with nitrogen can put it further. Its conduction edge passes over up to as many empty levels that are spread over fewer than ten atoms.", "run_times": ["r²SCAN and HSE06 on the channel's crystal in our DFT code (8 atoms): 44 s on 16 vCPUs (Intel Xeon).", "melt, quench and vibrations of the glass with PET-MAD, 6 runs (114 atoms): 1,312 to 3,942 s each on 4 vCPUs (AMD EPYC, Intel Xeon).", "r²SCAN relaxation of the glass in our DFT code, 6 runs (114 atoms): 257 to 960 s each on 16 vCPUs (AMD EPYC, Intel Xeon).", "levels of the glass in our DFT code, once with HSE06 and twice with dielectric-dependent PBE0, 6 runs (114 atoms): 387 to 901 s each on 16 vCPUs (AMD EPYC, Intel Xeon).", "melt and quench of the insulator on the channel with PET-MAD, 10 runs (247 atoms): 592 to 2,670 s each on 16 vCPUs (AMD EPYC, Intel Xeon).", "r²SCAN relaxation of the stack in our DFT code, 10 runs (247 atoms): 220 to 1,071 s each on 16 vCPUs (AMD EPYC, Intel Xeon)."]}